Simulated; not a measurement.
{"formula": "Mg3Ag2Zn3", "space_group": "Pmmm", "property": "plasma frequency and Fermi velocity", "method": {"name": "r²SCAN", "program": "The DFT code and BoltzTraP2 26.3.1", "known_error": "In our tests on 28 metals, its plasma frequencies missed the measured ones by 13% in the median and were mostly too high, most of all in the magnets Fe and FeSn, at 1.7 and 2.6 times the measured."}, "notes": ["BoltzTraP2 interpolated the bands from 1738 irreducible k-points. The sums over the Fermi surface are at 300 K, without spin–orbit coupling. The plasma frequency is Drude's, unscreened. All electrons are taken to have one mean free path λ, which isn't calculated. Correlations that make electrons heavier are left out."], "structure": {"cell": {"a": 4.478, "b": 4.526, "c": 6.65}, "sites": [["Mg", "1a", 0, 0, 0], ["Mg", "1c", 0, 0, 0.5], ["Mg", "1f", 0.5, 0.5, 0], ["Ag", "2s", 0.5, 0, 0.2579], ["Zn", "1h", 0.5, 0.5, 0.5], ["Zn", "2r", 0, 0.5, 0.2673]], "relaxed_in": "r²SCAN", "starting_structure": "a calculated one from the Alexandria database"}, "values": {"plasma_frequency_eV": 7.51, "rms_fermi_velocity_1e5_m_per_s": 12.3, "resistivity_times_mean_free_path_1e-16_ohm_m2": 11.1, "lowest_plasma_frequency_eV": 6.97, "highest_plasma_frequency_eV": 7.98, "resistivity_times_mean_free_path_along_best_axis_1e-16_ohm_m2": 10.1, "resistivity_times_mean_free_path_along_worst_axis_1e-16_ohm_m2": 12.2}, "ground_state": {"method": "r²SCAN", "program": "dft", "energy_above_hull_meV_per_atom": 81, "magnetic_order": "none"}, "notes_on_the_results": {"notes": ["The plasma frequency is 7.98 eV along a, 7.56 along b and 6.97 along c, with a root mean square of 7.51. On their own k-mesh, these sums have 0.24 states per eV and atom at the Fermi level.", "The resistivity times λ is 10.1 × 10⁻¹⁶ Ω m² along a, 11.1 along b and 12.2 along c, with a harmonic mean of 11.1."]}, "run_times": {"this_property": ["r²SCAN single point with band energies (8 atoms, 336 k-points, bands at 105 k-points): 29 s on 4 vCPUs (Intel Xeon).", "r²SCAN single point with band energies, 6 runs (8 atoms, 336 k-points): from 8 s (bands at 320 k-points) to 30 s (bands at 1,738 k-points) on 16 vCPUs (Intel Xeon), summing to 78 s.", "BoltzTraP2, band interpolation and Boltzmann transport, 4 runs (8 atoms, 6 bands): from 6 s (105 irreducible k-points) to 14 s (1,738 irreducible k-points) on 4 vCPUs (AMD EPYC), summing to 35 s.", "Together these used 25 vCPU-minutes."]}}